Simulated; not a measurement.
{"fragment": "TiBr4", "formula": "TiBr4", "covered_by": "H*, 24 in the cell, or 17.6 a nm²", "face": "C54-TiSi₂(111)", "about": "Part of a network of reactions for the thermal atomic layer deposition of TiSi2 on itself. The slab was cut from the crystal at rev-vdW-DF2's lattice (a = 4.805, b = 8.267, c = 8.541 Å), and is 6.9 Å thick, with its lowest 42% of atoms held and Si outermost. In rev-vdW-DF2 it had the lowest surface energy of 26 endings of 9 low-index faces that aren't polar, each in its smallest cell, at chemical potentials midway between those of the film's equilibria with its two neighbouring solids. In rev-vdW-DF2's tests of this slab with Cl, CO and an adatom, a finer k-mesh than the energies' moved an energy of adsorption by up to 0.01 eV (1.1%), a wider cell (where the site was the same) by 0.006 eV (0.5%), and more held layers by 0.04 eV (3.5%), where the percentages are of those energies' mean size. The film is taken to be this form of the crystal, though it may grow in another, or be amorphous.", "method": "Plane-wave PAW DFT in our DFT code. rev-vdW-DF2 made the structures and vibrations, from starts that learned potentials proposed, and r²SCAN+rVV10, optB88-vdW and RPBE are single points on those structures. optB88-vdW is close kin to rev-vdW-DF2, so their agreement shows little. RPBE has no dispersion, so it binds large fragments too weakly, to the slab and to each other. A star marks what is adsorbed. Energies are electronic, with no zero-point energy unless they say so. PET-MAD ran with D3 dispersion. The slab is Ti24Si48, with its lowest 30 atoms held, in a cell of 1.36 nm² by 27.5 Å, with a dipole correction. Its k-mesh is 2×2 shifted for structures and 3×3 for energies, which are extrapolated from a Gaussian smearing of 0.2 eV. Each energy had a search for lower electronic states. rev-vdW-DF2's also tested for a magnet, and the other methods have spin only where it found one. In a bond or a structure the slab's atoms are marked (s) and the layer's (l), and z is from the slab's highest atom under the layer alone. Atoms count as bonded within 1.22 times the sum of their covalent radii plus 0.1 Å, and hollows of different stacking aren't told apart. Wavenumbers are with the slab held still, so by the reduced mass the stretch of a bond to one of its atoms is too low, by up to about half where that atom is much the lighter. The layer is held still too, so the stretch of a heavy atom's bond to one of its light atoms can be several times too low. The layer's copies are spectators, and whatever the equation names is added to them. Every structure has that same count, which stay whole on the slab but are arranged anew, and its energy is taken against the layer alone, as its own search arranged it, which needn't be the lowest way. What is added can squeeze the spectators into the rest of a small cell, which can cost more than on a wide face at this coverage. Only a metal atom that is added, bare or in a complex, may bond to spectators, and not if one of its ligands is their like. Any other bond to one counts as another species, and so as another step. Whether such a layer would form, or last at a process's temperature, isn't tested here.", "the_layer_alone_in_rev-vdW-DF2": {"copies_by_their_bonds": {"H to 1 Si and 1 Ti": 13, "H to 1 Si": 8, "H to 2 Ti": 2, "H to 1 Si and 2 Ti": 1}, "it_rebuilds_the_face": "It moves atoms of the slab by up to about 1.5 Å."}, "known_errors": ["Against 9 binding energies of H, O and small molecules on Ru, Rh and Ir, derived from measurements, the mean absolute error was 0.33 eV (29% of the mean size) in rev-vdW-DF2, 0.49 (43%) in r²SCAN+rVV10, 0.33 (29%) in optB88-vdW and 0.29 (25%) in RPBE. In rev-vdW-DF2, all of them were too strong. RPBE's error is mostly that of NH₃ and two alkanes, which it binds too weakly or not at all. In rev-vdW-DF2, 7 differences between them of over 0.2 eV (0.61 on average) were 25% off, and 100% had the right sign. So rev-vdW-DF2 missed our pass mark (0.2 eV and 25%, with differences under 50% off and 85% right in sign). Trends between faces are barely tested. No measured case had a halogen, a precursor or a large ligand, or was on Mo or a compound.", "In all 26 whole reactions that were checked against tabulated enthalpies (of metal halides, carbonyls and RuO₄), all four methods put the way from the gaseous precursor to the film too far uphill, by a mean 1.6 to 1.9 eV a molecule (47% to 57% of the mean size). Their spread doesn't show this error, and how it's shared among the steps is unknown.", "That check is of clean faces. Among spectators only two values were checked, water's binding among O on Ru and CO's barrier to burning among O on Rh (with 0.44 of a layer, against the measured 0.5), and the mean absolute error was 0.18 eV (20% of the mean size) in rev-vdW-DF2, 0.33 (37%) in r²SCAN+rVV10, 0.18 (21%) in optB88-vdW and 0.27 (30%) in RPBE. These are too few for a pass.", "A lower arrangement may exist. A fragment that is no step's reactant has seldom had such a start.", "Of 161 random states and tops on covered faces, a search twice as long from another seed found one lower by over 0.1 eV for 29 (18%), by 1.12 eV at most, and only a higher one for 25. It found one for 1 of the 2 that had none.", "In 14 random cases with no spin in the narrower cells, VASP's r²SCAN+rVV10 gave the saddles' heights over their two ends within 0.008 eV of this program's on average (1.0% of their mean size), and 0.04 eV at worst."], "search": "The learned potential PET-MAD relaxed 112 starts, and then 144 changes to the lowest. The starts brought the free molecule down onto the layer or into a hole in it, or took its poses from the clean face, so a lower form may lie behind a barrier. Some were set aside, as one of the slab's atoms left its site (21 starts); it broke up (5 starts); two spectators came within bonding distance (4 starts). Another learned potential relaxed the lowest again. DFT relaxed 7 of the proposed structures.", "reaction": "TiBr4(g) → TiBr4*", "its_energy_eV": {"covered": {"rev-vdW-DF2": -0.49, "r²SCAN+rVV10": -0.53, "optB88-vdW": -0.64, "RPBE": 0.45, "range": "1.09 eV, 207% of their mean size (0.15 eV without RPBE)", "signs": "differ, but only by RPBE's"}, "clean": {"rev-vdW-DF2": -0.99, "r²SCAN+rVV10": -0.97, "optB88-vdW": -0.98, "RPBE": 0.54}}, "rise_from_the_clean_face_eV": {"rev-vdW-DF2": 0.5, "r²SCAN+rVV10": 0.45, "optB88-vdW": 0.34, "RPBE": -0.08, "range": "0.58 eV, 169% of their mean size (0.16 eV without RPBE)", "signs": "differ, but only by RPBE's"}, "entrance": {"about": "A rough estimate of what it costs to get through the layer. PET-MAD pressed the molecule through the layer onto the slab and lifted it off in several ways, and DFT relaxed only the highest point of the lowest one or two, with the height of its centre held and springs that keep its bonds from stretching far, which can raise it. A point whose layer then moved by over 0.8 Å is passed over, so the easiest way in may be lower. It lay 2.7 Å from the slab. That is no saddle, it includes any rearranging of the layer, and the factor has no entropy. In rev-vdW-DF2 it takes 0.6 eV/Å to hold it there, so it's on a steep slope, and the top lies elsewhere. The layer moved by up to 0.3 Å in that relaxation, so a point further in may lie higher.", "above_the_free_molecule_eV": {"rev-vdW-DF2": 0.23, "r²SCAN+rVV10": 0.21, "optB88-vdW": 0.17, "RPBE": 1.71, "range": "1.54 eV, 266% of their mean size (0.06 eV without RPBE)", "signs": "agree"}, "°C": [200, 300, 400], "log10_Boltzmann_factor": {"rev-vdW-DF2": [-2.4, -2.0, -1.7], "r²SCAN+rVV10": [-2.3, -1.9, -1.6], "optB88-vdW": [-1.8, -1.5, -1.2], "RPBE": [-18.2, -15.0, -12.8], "range": [16.4, 13.5, 11.6], "range_without_RPBE": [0.6, 0.5, 0.5]}}, "in_rev-vdW-DF2": {"bonded": "no bond to the slab", "bonded_on_the_clean_face": "Ti to 2 Si and 1 Ti; Br to 1 Ti (×2)", "bonds_to_the_slab_Å": "none, and the nearest contact is 3.63 Å", "own_bonds_Å": {"Ti1–Br2": 2.36, "Ti1–Br3": 2.34, "Ti1–Br4": 2.36, "Ti1–Br5": 2.36}, "bader_charge_e": -0.07, "bader_charges_e": {"Ti1": 1.75, "Br2": -0.46, "Br3": -0.43, "Br4": -0.47, "Br5": -0.47}, "work_function_eV": {"the_layer_alone": 4.68, "with_it": 5.04}, "wavenumbers_cm-1": "15 16 17 27 39 40 73 74 91 93 93 206 344 359 362", "to_the_nearest_spectators_Å": ["Ti1–H(l) 2.28", "Br4–H(l) 3.08", "Br4–H(l) 3.11"], "structure_Å": "Ti1 0.00 0.00 3.42; Br2 -1.75 1.57 3.20; Br3 0.15 -0.31 5.74; Br4 -0.51 -2.18 2.65; Br5 2.15 0.81 2.87; H(l) 0.02 0.16 1.15; H(l) 0.80 -3.37 0.13; H(l) -2.77 -3.79 1.25"}, "notes": ["TiBr4* is bound differently on the clean face (Ti to 2 Si and 1 Ti; Br to 1 Ti (×2)), so the two faces' values are of unlike states."], "doubts": ["Some of these results are doubtful; see the notes after them."], "notes_on_the_results": {"doubts": ["TiBr4*, with the layer, moves an atom of the slab by about 1.48 Å, so it doesn't simply lie on the face as that was cut.", "In rev-vdW-DF2 1 of 7 starts of TiBr4* didn't stay as they were. The lowest of those moved an atom of the surface by 2.1 Å, 0.18 eV above the given state.", "In rev-vdW-DF2 1 of 5 starts of TiBr4* on the clean face didn't stay as they were. The lowest of those became TiBr3* + Br*, 0.01 eV below the given state, which may be short-lived."]}, "run_times": ["a search for a fragment's layers with the learned potential PET-MAD (104 atoms): 2,263 s on 16 vCPUs (AMD EPYC).", "anneals by molecular dynamics, and relaxations with a learned potential, and not DFT (96 atoms): 98 s on one shared H100.", "relaxations with a learned potential, and not DFT, 2 runs (96 to 101 atoms): 1 to 2 s each on one shared H100.", "rev-vdW-DF2 relaxation of a slab in our DFT code, 12 runs (96 to 101 atoms): 48 to 729 s each on 16 vCPUs (AMD EPYC, Intel Xeon).", "rev-vdW-DF2 single point on a slab in our DFT code, with a search for lower electronic states, 7 runs (96 to 101 atoms): 20 to 560 s each on 16 vCPUs (AMD EPYC, Intel Xeon).", "a search for a fragment's poses with the learned potential PET-MAD (77 atoms): 675 s on 16 vCPUs (AMD EPYC).", "a search for a fragment's poses among spectators with the learned potential PET-MAD (101 atoms): 2,011 s on 16 vCPUs (AMD EPYC).", "r²SCAN+rVV10 single point on a slab in our DFT code, with a search for lower electronic states, 4 runs (96 to 101 atoms): 125 to 171 s each on 16 vCPUs (AMD EPYC, Intel Xeon).", "optB88-vdW single point on a slab in our DFT code, with a search for lower electronic states, 4 runs (96 to 101 atoms): 31 to 98 s each on 16 vCPUs (AMD EPYC, Intel Xeon).", "RPBE single point on a slab in our DFT code, with a search for lower electronic states, 4 runs (96 to 101 atoms): 37 to 100 s each on 16 vCPUs (AMD EPYC, Intel Xeon).", "rev-vdW-DF2 force constants of an adsorbate by finite differences in our DFT code (101 atoms): 316 s on 16 vCPUs (AMD EPYC).", "rev-vdW-DF2 relaxation with a molecule's height held in our DFT code, with the learned potential PET-MAD choosing the steps, 2 runs (101 atoms): 88 to 122 s each on 16 vCPUs (AMD EPYC)."]}